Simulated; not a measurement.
{"formula": "RbNaPaS3", "space_group": "P2_1/m", "property": "band gap", "method": {"name": "HSE06, without phonons or spin–orbit coupling", "program": "dft", "known_error": "We have no test on such magnets, and in our tests on four magnetic dioxides of actinides HSE06 missed the measured gap by 0.3 eV on average."}, "notes": ["The least direct gap is taken within one spin.", "HSE06's band edges were sought on its k-mesh, at points where the ground state's bands lie at or near their edges, and where its own levels pointed to a narrower gap. So a place that symmetry doesn't fix is usually taken from those bands, and is only rough.", "Spin–orbit coupling, which is left out, splits a partly filled f shell, and may change this gap markedly.", "Coordinates of k are in the reciprocal axes of the conventional cell.", "The remaining notes are on the crystal's structure and ground state.", "Few compounds of Pa have been made, so a missing competing phase is likelier than usual.", "A partly filled 5f shell has several states in r²SCAN, and a calculation can end in one that is up to 0.1 eV per atom above the lowest, with another gap and another ranking of the magnetic orders.", "r²SCAN puts the filled 5f levels of protactinium too high and the empty ones too low, so the real gap may be much wider than r²SCAN's.", "r²SCAN+rVV10 can choose the wrong magnetic order, or give one to a crystal that really has none."], "caution": "The crystal's structure or ground state is in some doubt; see the notes after the results.", "values": {"band_gap_eV": 1.9, "gap_type": "indirect", "valence_top_at": "near k = (0.5, 0.39, −0.5)", "conduction_bottom_at": "Γ", "least_direct_gap_eV": 2.01, "least_direct_gap_at": "Γ", "band_gap_with_spin_orbit_eV": null}, "structure": {"cell": {"a": 7.892, "b": 4.156, "c": 9.823, "beta": 92.99}, "sites": [["Rb", "2e", 0.0746, 0.25, 0.1667], ["Na", "2e", 0.757, 0.25, 0.5021], ["Pa", "2e", 0.4185, 0.25, 0.8121], ["S", "2e", 0.1356, 0.25, 0.6639], ["S", "2e", 0.4403, 0.25, 0.3247], ["S", "2e", 0.6899, 0.25, 0.017]], "relaxed_in": "r²SCAN+rVV10", "starting_structure": "a calculated one from the Alexandria database"}, "ground_state": {"method": "r²SCAN+rVV10", "program": "dft", "energy_above_hull_meV_per_atom": 59, "band_gap_eV": 0.56, "band_gap_with_spin_orbit_eV": 0.42, "magnetic_order": "ferromagnetic", "kind_of_order_is_decided_in_this_method": false}, "notes_on_the_results": {"notes": ["Both edges belong to the majority spin.", "HSE06 with spin–orbit coupling isn't set up here for magnets. The change that the coupling makes in r²SCAN+rVV10 would leave a gap of 1.77 eV, but what it does to this partly filled shell there needn't hold in HSE06.", "The remaining notes are on the crystal's structure and ground state.", "The crystal's relaxation moved far from the starting structure.", "The ground state's moments on protactinium are the spins alone, without the orbital moments that spin–orbit coupling brings. The real moments on protactinium, and their order, may be quite different, or they may vanish.", "The magnetic order is undecided, since the lowest states are too close to rank with confidence.", "The gap depends on the order: in r²SCAN+rVV10 and on the same k-points, another state, with opposed spins and no net moment, has a gap that is 0.07 eV wider.", "The magnetic order is in doubt, since the runs that ranked the orders may have filled the orbitals differently.", "A run with spin–orbit coupling can settle in several states, so it was started both afresh and from the saved density of a run without the coupling. The start from the density gives the values with the coupling, since it ended 66 meV per Pa atom below the fresh start, which had no gap, or one under 0.05 eV. These starts can't rule out a still lower state. Each run that read the density was on the DFT code, and its time includes a repeat of the run that saved it."]}, "run_times": {"this_property": ["HSE06 single point with band energies, 2 runs (12 atoms, 30 k-points, bands at 12 k-points, spin-polarised): 9.1 to 20 min each on 16 vCPUs (Intel Xeon).", "PBEsol+U single point, 2 runs (12 atoms, 8 k-points, spin-polarised): 21 s to 4.2 min each on 4 vCPUs (Intel Xeon).", "PBEsol+U search for the lowest filling of the orbitals (12 atoms, 8 k-points, spin-polarised, light settings): 4.8 min on 4 vCPUs (Intel Xeon).", "Together these used 8.4 vCPU-hours."]}}